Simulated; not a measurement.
{"formula": "Ti3Fe4Al", "space_group": "P4/mmm", "property": "Mössbauer parameters", "of": {"nucleus": "57Fe"}, "method": {"name": "r²SCAN", "program": "dft", "known_error": "In our tests its isomer shifts missed 37 measured ones by 0.07 mm/s on average, and its splittings were typically a quarter off, but far more in FeSi, FeP and FeSe and where d orbitals are nearly degenerate."}, "notes": ["The parameters are for atoms at rest. Velocities are for the γ ray of 14.41 keV. The splitting has the sign of eQVzz, for the excited level's tabulated quadrupole moment Q of +160 mb (Stone, IAEA, INDC(NDS)-0833, 2021). A site's number counts its element's sites in the structure's order.", "The isomer shift is against α-iron, at room temperature, from the density at the nucleus by a straight line that is fitted to the measured shifts of 37 sites.", "The remaining notes are on the crystal's structure and ground state.", "r²SCAN puts the magnetic metals Cr, Fe and Co too low in energy beside many of their compounds, so one that has been made can seem unstable, most of all where that element is among its competing phases."], "caution": "Some of these results are doubtful; see the notes after them.", "values": {"sites": {"Fe1": {"isomer_shift_mm_per_s": -0.28, "quadrupole_splitting_mm_per_s": -0.03}, "Fe2": {"isomer_shift_mm_per_s": -0.04, "quadrupole_splitting_mm_per_s": -0.48, "Vzz_1e21_V_per_m2": -2.91, "asymmetry": 0, "Vzz_axis": "along c"}}, "mean_isomer_shift_mm_per_s": -0.16}, "structure": {"cell": {"a": 2.919, "c": 11.601}, "sites": [["Ti", "1a", 0, 0, 0], ["Ti", "2g", 0, 0, 0.2564], ["Fe", "2h", 0.5, 0.5, 0.1252], ["Fe", "2h", 0.5, 0.5, 0.3755], ["Al", "1b", 0, 0, 0.5]], "relaxed_in": "r²SCAN", "starting_structure": "a calculated one from the Alexandria database"}, "ground_state": {"method": "r²SCAN", "program": "dft", "energy_above_hull_meV_per_atom": 68, "magnetic_order": "none"}, "notes_on_the_results": {"notes": ["At Fe1, a coarser mesh of k-points changes the quadrupole splitting by 0.01 mm/s.", "So its gradient, in 10²¹ V/m², isn't given as a value: Vzz = −0.183 along c and η = 0.", "By Löwdin's projections, Fe1's d orbitals hold 7.00 electrons, and dxy + dx²−y² − (dxz + dyz)/2 − dz² is +0.02, with z along the axis of Vzz; Fe2's d orbitals hold 7.08 electrons, and dxy + dx²−y² − (dxz + dyz)/2 − dz² is −0.08, with z along the axis of Vzz. These counts move charge from anions to cations, so they compare only between sites with like neighbours, and to about 0.03 electron. A positive imbalance makes Vzz more positive, but uneven p orbitals, which aren't counted, often outweigh it."]}, "run_times": {"this_property": ["r²SCAN single point with electric field gradients (8 atoms, 3,920 k-points): 19 s on 16 vCPUs (AMD EPYC).", "r²SCAN single point with electric field gradients (8 atoms, 1,936 k-points): 29 s on 4 vCPUs (AMD EPYC).", "r²SCAN single point (8 atoms, 864 k-points): 21 s on 4 vCPUs (AMD EPYC).", "Together these used 8.4 vCPU-minutes."]}}